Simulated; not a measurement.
{"title": "On bare rutile TiO₂(110), one Ti atom takes 4 acac", "sort": "removal by an acid", "process": "A model of a step in thermal atomic layer etching. Materials and reagents are varied systematically, so this pair needn't be a known or workable etch.", "surface": "bare rutile TiO₂(110). The reacting atom is one of the top Ti atoms, chosen for its low coordination. It starts with 5 O as neighbours.", "notation": "Each energy is that of its equation's right side less the left, so it's negative where energy is released. What isn't in square brackets is a gas. acac is acetylacetonate.", "series": [{"series": "On oxides, a metal atom takes 4 acac", "what_changes": "the surface", "here": "bare rutile TiO₂(110)"}, {"series": "On the (110) face of a rutile dioxide, a metal atom takes 4 acac", "what_changes": "the compound", "here": "TiO₂"}, {"series": "On bare rutile TiO₂(110), one Ti atom takes 4 of an anionic ligand", "what_changes": "the ligand", "here": "acac"}, {"series": "On bare rutile TiO₂(110), one Ti atom takes one acac after another", "what_changes": "their number", "here": 4}, {"series": "On oxides, a metal atom takes as many acac as its valence", "what_changes": "the surface", "here": "bare rutile TiO₂(110)"}], "method": {"slab": "The slab was cut from the bulk crystal, with 3 trilayers, of which the lowest is held. Its back has split water, which stands in for the crystal below. For this record DFT relaxed all but the 54 held atoms of the slab's 126 (Ti₃₆H₁₂O₇₈), in a periodic cell of 10.97 by 10.97 Å at 72° (1.15 nm²) that is 30 Å high.", "dft": "Plane-wave PAW DFT in our DFT code, with a cutoff of 570 eV (around which the plane waves fade out), the Γ point alone, Gaussian smearing of 0.02 eV and a dipole correction. Each gas is one molecule in a box, at the same cutoff. Structures were converged on r²SCAN+rVV10's own forces, to 0.03 eV/Å unless a doubt says otherwise, by our optimiser, in which a learned potential only chooses the next point. Each energy is then a single point with a search for lower electronic states, magnetic ones included. The values in HSE06-D3(BJ), rev-vdW-DF2, RPBE and ωB97M-V are such single points on r²SCAN+rVV10's structures, and not those methods' own minima or saddles. RPBE has no dispersion term, so can put a state that dispersion binds, as it does a large adsorbed molecule, far too high.", "search": "Each changed surface was searched with the potential PET-MAD-S 1.6, learned from r²SCAN without spin, with D3(BJ) added, in 576 to 960 relaxations from random starts, short hot dynamics, ligands placed anew, hops of anions and hops of protons. Only forms in which every ligand is whole and bonded to the reacting atom, and no other metal atom has moved by over 1.6 Å, were counted. Those counts include a deeper search, from new starts and with more moves of anions, for the surface with 3 acac on its Ti atom and 3 H on its O atoms, the surface with 4 acac on its Ti atom and 4 H on its O atoms and the surface without its Ti atom and with 4 H in its place. For the surface with 4 acac on its Ti atom and 4 H on its O atoms, DFT also relaxed a form that was found from another start. The vacancy was also searched without the limit on moves, which gained 0.1 eV at most. More starts were then made from these states' forms and their relatives' (with other ligands, or more or fewer, on this slab or a like one), and most were first relaxed and ranked with a second learned potential. Such a start led DFT to the given form of [the surface with 4 acac on its Ti atom and 4 H on its O atoms]. This record's counts and times leave out that ranking, and the starts that weren't kept. Molecules' shapes and spins were searched with the learned potential OrbMol-v2. DFT relaxed the lowest one or few of each, and its own lowest is given. A lower form may exist.", "crystal": "The bulk crystal is TiO₂ in the space group P4_2/mnm, relaxed in r²SCAN+rVV10, with a 4×4×7 mesh of k-points."}, "known_errors": ["This sort missed our check against whether acetylacetone etches oxide powders continuously, a little or not at all, which tests only an order. Over 9 cases, the energy of an atom's whole removal from one flat face in r²SCAN+rVV10 put 7 of 20 like pairs (35%) in the measured order, where the mark was 75% and chance gives 50%. So these energies alone don't tell which oxides an acid etches. No other acid was tested. Split afterwards, 4 of 6 pairs of one valence were right, but only 3 of the other 14. The likely reason is that these energies lack the entropy of the gas that is used up, and so favour a metal that takes more ligands.", "A search with twice the effort and another seed led DFT to a form of one of the changed surfaces over 0.1 eV lower in 11 of 46 repeated cases (by up to 1.33 eV). Those repeats were made without any deeper search. On halides, slabs with 1.5 to 2.1 times the atoms changed 12 cases' energies by 0.076 eV on average (2.1% of their mean size), and by at most 0.22. VASP, on the same structures and where it found the same total moments, changed 26 cases' energies by 0.035 eV on average (1.3% of their mean size), and by at most 0.18. A finer k-mesh changed 24 cases' energies by 0.007 eV on average (0.2% of their mean size), and by at most 0.08.", "With two or more ligands on the atom, one search alone can miss a far lower form. ", "Molecules and crystals passed our check of the changes between like cases, against measured or tabulated enthalpies, which include the vibrations that these energies lack. r²SCAN+rVV10's mean errors, with their shares of the enthalpies' mean size, were 0.17 eV (5%) for 19 sublimations of halides, 0.10 eV (9%) for 13 gaseous dimers and adducts, 0.31 eV (33%) for 9 gas reactions that each exchange two to four F for Cl (half of it from InF₃ alone) and 0.33 eV (35%) for 4 reactions that form gaseous acetylacetonates. In the first two groups its values mostly lie above the enthalpies. On r²SCAN+rVV10's structures the four shares were 4, 8, 50 and 52% in HSE06-D3(BJ); 11, 10, 39 and 46% in rev-vdW-DF2; 43, 42, 41 and 53% in RPBE; 4, 5, 35 and 24% in ωB97M-V.", "Energies are electronic ones, extrapolated to no smearing, with no zero-point, thermal or entropy terms and no spin–orbit coupling. They hold for this slab and coverage, and the slab's size wasn't varied for this case.", "These are differences between minima. No barrier was calculated, nor any decomposition of the ligands, and each gas is the one written molecule, though some would condense or form larger ones."], "doubts": ["Some of these results are doubtful; see the notes after them."], "values": [{"quantity": "energy to take up the last ligand from its acid", "definition": "[the surface with 3 acac on its Ti atom and 3 H on its O atoms] + Hacac → [the surface with 4 acac on its Ti atom and 4 H on its O atoms]", "eV": {"r²SCAN+rVV10": -1.05, "HSE06-D3(BJ)": -0.98, "rev-vdW-DF2": -0.82, "RPBE": 0.9, "ωB97M-V": -1.09}, "agreement": "The 4 methods with dispersion agree on the sign, and span 0.27 eV, or 26% of r²SCAN+rVV10's value. RPBE, without dispersion, has the opposite sign to r²SCAN+rVV10."}, {"quantity": "energy for the atom to leave with its ligands", "definition": "[the surface with 4 acac on its Ti atom and 4 H on its O atoms] → [the surface without its Ti atom and with 4 H in its place] + Ti(acac)₄", "eV": {"r²SCAN+rVV10": 3.73, "HSE06-D3(BJ)": 4.29, "rev-vdW-DF2": 3.11, "RPBE": -1.32, "ωB97M-V": 4.17}, "agreement": "The 4 methods with dispersion agree on the sign, and span 1.18 eV, or 32% of r²SCAN+rVV10's value. RPBE, without dispersion, has the opposite sign to r²SCAN+rVV10."}, {"quantity": "energy of the whole removal from this site", "definition": "[the starting surface] + 4 Hacac → [the surface without its Ti atom and with 4 H in its place] + Ti(acac)₄", "eV": {"r²SCAN+rVV10": -1.18, "HSE06-D3(BJ)": -0.45, "rev-vdW-DF2": -0.74, "RPBE": 0.89, "ωB97M-V": -1.15}, "agreement": "The 4 methods with dispersion agree on the sign, and span 0.73 eV, or 62% of r²SCAN+rVV10's value. RPBE, without dispersion, has the opposite sign to r²SCAN+rVV10."}, {"quantity": "energy of the whole removal from the bulk crystal", "definition": "[one Ti atom's share of the bulk crystal] + 4 Hacac → Ti(acac)₄ + 2 H₂O", "eV": {"r²SCAN+rVV10": 0.7, "HSE06-D3(BJ)": 1.26, "rev-vdW-DF2": 0.77, "RPBE": 1.31, "ωB97M-V": 0.75}, "agreement": "The 4 methods with dispersion agree on the sign, and span 0.56 eV, or 80% of r²SCAN+rVV10's value. RPBE, without dispersion, has the same sign as r²SCAN+rVV10."}], "notes": ["In the search for the surface with 3 acac on its Ti atom and 3 H on its O atoms, the learned potential met a form 1.14 eV below its own lowest, in which a ligand was no longer bonded to the reacting atom, and which DFT didn't calculate. That form was passed over, so the state may be metastable.", "With 3 acac, the Ti atom has moved 5.5 Å from its site, and is already partly removed.", "With 4 acac, the Ti atom has moved 6.0 Å from its site, and is already partly removed."], "states": {"about": "All of these are r²SCAN+rVV10's, unless a key names another method. An atom's number is its place in the cell, and a bonded neighbour is any atom within about 1.3 times the sum of the covalent radii. A slab's gap and edges are those of the whole thin slab at its k-points, surface states and underside included, so they aren't the material's own. Where a molecule has no bound empty level, its LUMO is a state of its box. The dipole is the whole cell's, and is positive where its positive end is on top. Numbers differ from state to state. Positions are those of the reacting atom, its ligands and their bonded neighbours, or of the atoms around a vacancy, with the vacuum along +z.", "each": [{"state": "the starting surface", "formula": "Ti₃₆H₁₂O₇₈", "bonded_neighbours_Å": {"Ti98": "O86 1.79, O110 1.94, O109 1.94, O119 1.94, O118 1.94"}, "bonds_that_tie_it_to_the_surface_Å": {"Ti98": [1.79, 1.94, 1.94, 1.94, 1.94]}, "bader_charges_e": {"Ti98": 2.33}, "gap_eV": {"r²SCAN+rVV10": 2.27, "HSE06-D3(BJ)": 3.43}, "band_edges_from_the_vacuum_eV": {"r²SCAN+rVV10": {"highest_filled": -7.53, "lowest_empty": -5.26}, "HSE06-D3(BJ)": {"highest_filled": -8.27, "lowest_empty": -4.84}}, "dipole_e_Å": -0.52, "positions_Å": "O86 2.40 1.74 12.84; Ti98 2.40 1.73 14.64; O109 0.49 1.84 14.97; O110 2.87 3.58 14.97; O118 1.93 -0.13 14.95; O119 4.31 1.62 14.95"}, {"state": "the surface with 3 acac on its Ti atom and 3 H on its O atoms", "formula": "Ti₃₆C₁₅H₃₆O₈₄", "other_starts_relaxed_by_dft_lie_higher_by_eV": [0.01, 0.11, 0.13], "bonded_neighbours_Å": {"Ti98": "O124 1.81, O162 1.86, O148 1.97, O142 1.99, O127 2.02, O133 2.07", "H141": "O110 0.97", "H170": "O118 0.98", "H171": "O123 0.97"}, "bonds_that_tie_it_to_the_surface_Å": {"Ti98": [1.81]}, "ligands'_bonds_to_metal_atoms_Å": ["acac: O127–Ti98 2.02, O133–Ti98 2.07", "acac: O142–Ti98 1.99, O148–Ti98 1.97", "acac: O156–Ti100 2.17, O162–Ti98 1.86"], "rise_from_its_starting_place_Å": 3.3, "bader_charges_e": {"Ti98": 2.37, "O127": -1.23, "O133": -1.22, "O142": -1.21, "O148": -1.21, "O156": -1.24, "O162": -1.22, "sum over the ligands": -1.73}, "gap_eV": {"r²SCAN+rVV10": 2.24, "HSE06-D3(BJ)": 3.19}, "dipole_e_Å": 0.84}, {"state": "the surface with 4 acac on its Ti atom and 4 H on its O atoms", "formula": "Ti₃₆C₂₀H₄₄O₈₆", "other_starts_relaxed_by_dft_lie_higher_by_eV": [0.64, 0.73, 0.74, 0.95, 1.06, 1.07, 1.19], "bonded_neighbours_Å": {"Ti98": "O121 1.81, O145 1.92, O159 1.94, O179 1.94, O137 2.12, O151 2.13", "H127": "O110 0.98", "H128": "O118 0.97", "H129": "O124 0.99", "H130": "O126 0.97"}, "bonds_that_tie_it_to_the_surface_Å": {"Ti98": [1.81]}, "ligands'_bonds_to_metal_atoms_Å": ["acac: O131–Ti101 2.01, O137–Ti98 2.12, O137–Ti100 2.34", "acac: O145–Ti98 1.92, O151–Ti98 2.13", "acac: O159–Ti98 1.94, O165–Ti99 2.04", "acac: O179–Ti98 1.94"], "rise_from_its_starting_place_Å": 3.24, "bader_charges_e": {"Ti98": 2.36, "O131": -1.24, "O137": -1.26, "O145": -1.18, "O151": -1.24, "O159": -1.23, "O165": -1.23, "O173": -1.23, "O179": -1.22, "sum over the ligands": -2.47}, "gap_eV": {"r²SCAN+rVV10": 1.96, "HSE06-D3(BJ)": 2.83}, "band_edges_from_the_vacuum_eV": {"r²SCAN+rVV10": {"highest_filled": -5.12, "lowest_empty": -3.16}, "HSE06-D3(BJ)": {"highest_filled": -5.54, "lowest_empty": -2.71}}, "dipole_e_Å": 0.84, "positions_Å": "Ti98 -2.41 3.38 17.88; Ti99 -6.21 3.28 14.77; Ti100 -3.87 5.14 14.72; Ti101 -1.42 6.84 14.81; O110 -8.13 3.66 14.69; O118 -9.05 -0.24 14.93; O121 -2.03 2.76 16.23; O124 1.92 -2.62 16.15; O126 -4.24 0.83 16.10; H127 -8.55 2.97 14.15; H128 -8.56 0.57 14.71; H129 1.57 -2.17 16.95; H130 -4.57 1.52 16.69; O131 -1.43 7.01 16.82; C132 -2.12 7.53 17.74; C133 -1.51 8.70 18.46; C134 -3.38 7.08 18.15; C135 -4.04 5.92 17.79; C136 -5.41 5.67 18.31; O137 -3.50 4.99 17.03; H138 -1.17 9.43 17.72; H139 -2.20 9.17 19.16; H140 -0.63 8.34 19.00; H141 -3.92 7.72 18.84; H142 -5.79 6.53 18.86; H143 -6.08 5.46 17.48; H144 -5.40 4.78 18.95; O145 -0.91 4.53 18.18; C146 -0.37 5.21 19.12; C147 0.98 5.78 18.81; C148 -1.01 5.43 20.33; C149 -2.32 4.97 20.56; C150 -3.05 5.37 21.81; O151 -2.97 4.25 19.75; H152 1.40 6.31 19.66; H153 1.65 4.98 18.49; H154 0.89 6.45 17.95; H155 -0.52 6.03 21.09; H156 -3.46 4.49 22.29; H157 -2.41 5.91 22.51; H158 -3.89 6.01 21.52; O159 -4.10 2.49 18.19; C160 -4.93 2.08 19.10; C161 -4.34 1.48 20.34; C162 -6.29 2.11 18.89; C163 -6.92 2.55 17.70; C164 -8.36 2.22 17.50; O165 -6.28 3.17 16.81; H166 -3.68 2.20 20.81; H167 -3.73 0.62 20.06; H168 -5.12 1.16 21.04; H169 -6.92 1.68 19.65; H170 -8.40 1.27 16.94; H171 -8.88 2.96 16.90; H172 -8.87 2.06 18.44; O173 0.84 -1.46 18.38; C174 1.08 -0.55 19.19; C175 2.40 -0.61 19.95; C176 0.26 0.59 19.44; C177 -0.93 0.86 18.78; C178 -1.64 -0.17 17.97; O179 -1.47 2.03 18.91; H180 2.49 -1.59 20.41; H181 2.49 0.16 20.71; H182 3.21 -0.51 19.22; H183 0.64 1.36 20.10; H184 -1.90 -1.01 18.61; H185 -0.96 -0.60 17.23; H186 -2.52 0.24 17.49"}, {"state": "Hacac", "formula": "C₅H₈O₂", "bonded_neighbours_Å": {"H1": "O8 1.03"}, "bader_charges_e": {"H1": 0.65, "O8": -1.2}}, {"state": "the surface without its Ti atom and with 4 H in its place", "formula": "Ti₃₅H₁₆O₇₈", "other_starts_relaxed_by_dft_lie_higher_by_eV": [0.09, 0.17], "bonded_neighbours_Å": {"H126": "O121 0.96", "H127": "O108 0.97", "H128": "O118 0.97", "H129": "O122 0.96", "O86": "Ti68 1.83, Ti67 1.84", "O108": "H127 0.97, Ti97 1.98, Ti102 2.01", "O118": "H128 0.97, Ti98 1.96, Ti106 2.03", "O117": "Ti97 1.78, Ti105 1.89", "O109": "Ti98 1.80, Ti103 1.87"}, "gap_eV": {"r²SCAN+rVV10": 2.26, "HSE06-D3(BJ)": 3.42}, "dipole_e_Å": -0.21, "positions_Å": "O86 13.35 1.75 12.79; O108 11.35 1.88 14.92; O109 13.93 3.82 14.98; O117 12.80 -0.29 14.98; O118 15.39 1.63 15.00; O121 11.47 4.34 16.12; O122 13.82 6.12 16.15; H126 11.93 3.75 16.74; H127 12.23 2.10 14.55; H128 14.45 1.39 14.95; H129 13.35 6.72 16.75"}, {"state": "Ti(acac)₄", "formula": "TiC₂₀H₂₈O₈", "other_starts_relaxed_by_dft_lie_higher_by_eV": [0.04], "bonded_neighbours_Å": {"Ti1": "8 O at 2.03 to 2.15"}, "bader_charges_e": {"Ti1": 2.38, "O2": -1.18, "O8": -1.19, "O16": -1.19, "O22": -1.19, "O30": -1.19, "O36": -1.19, "O44": -1.19, "O50": -1.19}, "homo_lumo_gap_eV": {"r²SCAN+rVV10": 2.6, "HSE06-D3(BJ)": 3.48}, "positions_Å": "Ti1 10.62 11.36 10.49; O2 8.88 11.27 11.53; C3 8.20 12.11 12.20; C4 6.85 11.62 12.63; C5 8.63 13.39 12.55; C6 9.89 13.89 12.17; C7 10.32 15.25 12.64; O8 10.72 13.28 11.46; H9 6.97 10.68 13.18; H10 6.33 12.35 13.26; H11 6.26 11.41 11.74; H12 7.98 14.01 13.15; H13 9.55 15.75 13.23; H14 11.22 15.15 13.24; H15 10.57 15.87 11.78; O16 11.92 12.51 9.43; C17 11.80 13.57 8.74; C18 13.11 14.18 8.31; C19 10.60 14.17 8.38; C20 9.36 13.64 8.75; C21 8.09 14.29 8.26; O22 9.20 12.63 9.49; H23 13.67 14.46 9.20; H24 12.97 15.05 7.67; H25 13.70 13.43 7.78; H26 10.62 15.05 7.75; H27 7.47 14.55 9.12; H28 7.52 13.56 7.67; H29 8.28 15.17 7.66; O30 12.37 10.22 10.00; C31 13.14 9.52 10.70; C32 14.15 8.71 9.94; C33 13.11 9.46 12.10; C34 12.29 10.31 12.84; C35 12.34 10.32 14.34; O36 11.47 11.14 12.32; H37 13.63 8.05 9.25; H38 14.77 9.38 9.34; H39 14.79 8.12 10.59; H40 13.81 8.83 12.63; H41 13.09 9.64 14.73; H42 12.54 11.33 14.68; H43 11.35 10.05 14.72; O44 10.19 10.57 8.66; C45 10.21 9.40 8.17; C46 10.18 9.34 6.67; C47 10.22 8.23 8.92; C48 10.15 8.27 10.32; C49 10.01 6.99 11.11; O50 10.19 9.33 11.00; H51 9.32 9.91 6.31; H52 10.14 8.32 6.29; H53 11.07 9.84 6.28; H54 10.18 7.28 8.42; H55 9.09 7.04 11.70; H56 10.84 6.92 11.81; H57 9.98 6.11 10.47"}, {"state": "H₂O", "formula": "H₂O", "bonded_neighbours_Å": {"H1": "O2 0.96"}, "bader_charges_e": {"H1": 0.57, "O2": -1.14}}]}, "notes_on_the_results": {"doubts": ["Binding on this face swings with the number of layers. On the bare slab, split water is bound about 0.1 eV (8%) more strongly than the mean for six and seven layers, and NH₃ within 2% of it. The slab's highest filled level lies in its lower half, about 0.3 eV inside the upper half's gap.", "In the surface with 3 acac on its Ti atom and 3 H on its O atoms the ligands come within 2.2 Å of their periodic images, so its energy is that of a crowded layer.", "In the surface with 4 acac on its Ti atom and 4 H on its O atoms the ligands come within 2.3 Å of their periodic images, so its energy is that of a crowded layer."]}, "run_times": ["r²SCAN+rVV10 relaxation in our DFT code, with the learned potential PET-MAD choosing the steps, 19 runs (126 to 186 atoms): 40 to 370 s each on 16 vCPUs (AMD EPYC, AMD EPYC 9755, Intel Xeon).", "r²SCAN+rVV10 single point in our DFT code, with a search for lower electronic states, 19 runs (126 to 186 atoms): 74 to 598 s each on 16 vCPUs (AMD EPYC, AMD EPYC 9755, Intel Xeon).", "search for low forms with the learned potential PET-MAD and D3(BJ), 11 runs (129 to 186 atoms): 1,886 to 12,338 s each on 16 vCPUs (AMD EPYC, Intel Xeon).", "search for low forms with the learned potential PET-MAD and D3(BJ) (126 atoms): 2,694 s on 32 vCPUs (AMD EPYC).", "rev-vdW-DF2 single point in our DFT code, with a search for lower electronic states, 5 runs (126 to 186 atoms): 41 to 123 s each on 16 vCPUs (AMD EPYC, AMD EPYC 9755, Intel Xeon).", "RPBE single point in our DFT code, with a search for lower electronic states, 5 runs (126 to 186 atoms): 26 to 106 s each on 16 vCPUs (AMD EPYC, AMD EPYC 9755).", "HSE06-D3(BJ) single point in our DFT code, with a search for lower electronic states, 4 runs (126 to 171 atoms): 18 to 23 s each on one H200.", "ωB97M-V single point in our DFT code, with a search for lower electronic states, 3 runs (126 to 186 atoms): 35 to 46 s each on one H100.", "HSE06-D3(BJ) single point in our DFT code, with a search for lower electronic states (186 atoms): 23 s on one H100.", "search for a molecule's low forms with the learned potential OrbMol-v2, 3 runs (3 to 57 atoms): 8 to 722 s each on 8 vCPUs (AMD EPYC).", "r²SCAN+rVV10 relaxation of a molecule in our DFT code, with the learned potential OrbMol-v2 choosing the steps, 4 runs (3 to 57 atoms): 14 to 3,003 s each on 16 vCPUs (AMD EPYC).", "r²SCAN+rVV10 single point of a molecule in our DFT code, with a search for lower electronic states, 2 runs (3 to 15 atoms): 32 to 48 s each on 8 vCPUs (AMD EPYC).", "rev-vdW-DF2 single point of a molecule in our DFT code, with a search for lower electronic states, 2 runs (3 to 15 atoms): 18 to 30 s each on 8 vCPUs (AMD EPYC).", "RPBE single point of a molecule in our DFT code, with a search for lower electronic states, 2 runs (3 to 15 atoms): 11 to 18 s each on 8 vCPUs (AMD EPYC).", "HSE06-D3(BJ) single point of a molecule in our DFT code, with a search for lower electronic states (15 atoms): 13 s on one H200.", "ωB97M-V single point of a molecule in our DFT code, with a search for lower electronic states, 2 runs (15 to 57 atoms): 21 to 42 s each on one H200.", "ωB97M-V single point in our DFT code, with a search for lower electronic states, 2 runs (129 atoms): 35 to 38 s each on one H200.", "r²SCAN+rVV10 single point of a molecule in our DFT code, with a search for lower electronic states, 2 runs (57 atoms): 96 to 143 s each on 16 vCPUs (AMD EPYC).", "rev-vdW-DF2 single point of a molecule in our DFT code, with a search for lower electronic states (57 atoms): 57 s on 16 vCPUs (AMD EPYC).", "RPBE single point of a molecule in our DFT code, with a search for lower electronic states (57 atoms): 27 s on 16 vCPUs (AMD EPYC).", "HSE06-D3(BJ) single point of a molecule in our DFT code, with a search for lower electronic states (57 atoms): 18 s on one H100.", "HSE06-D3(BJ) single point of a molecule in our DFT code, with a search for lower electronic states (3 atoms): 20 s on 8 vCPUs (AMD EPYC).", "ωB97M-V single point of a molecule in our DFT code, with a search for lower electronic states (3 atoms): 66 s on 8 vCPUs (AMD EPYC).", "r²SCAN+rVV10 single point of the bulk crystal in our DFT code, with a search for lower electronic states (6 atoms): 6 s on 16 vCPUs (AMD EPYC).", "rev-vdW-DF2 single point of the bulk crystal in our DFT code, with a search for lower electronic states (6 atoms): 5 s on 16 vCPUs (AMD EPYC).", "RPBE single point of the bulk crystal in our DFT code, with a search for lower electronic states (6 atoms): 4 s on 16 vCPUs (AMD EPYC).", "HSE06-D3(BJ) single point of the bulk crystal in our DFT code, with a search for lower electronic states (6 atoms): 14 s on one H100.", "ωB97M-V single point of the bulk crystal in our DFT code, with a search for lower electronic states (6 atoms): 13 s on one H200."]}